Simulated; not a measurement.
{"material": "amorphous Zr₀.₆Ca₀.₄O₁.₆ on InGaP₂", "family": "amorphous insulators on silicon, germanium and other cubic channels", "design": {"channel": "InGaP2", "host": "Zr", "guest": "Ca", "share": 0.4, "nitrogen": 0}, "what": "one periodic stack of amorphous Zr₀.₆Ca₀.₄O₁.₆ and InGaP₂(001), with two interfaces", "formula": "Ca20Ga24In24Zr30O92P40", "method": "A stack is periodic, with two abrupt interfaces on InGaP₂(001), and has no native oxide, interlayer, hydrogen or fixed charge. Both of the channel's faces end in Ga and In. The insulator has just enough extra anions to take the electrons of the faces' cut bonds. The channel is an unstrained, ordered cell of eight atoms, and not a random alloy. The insulator was melted and quenched between the faces by the learned potential PET-MAD, with every mass set to 25 u, under restraints that keep the channel whole, its back bonds free of anions, the anions apart and the film unpolarised. Then r²SCAN relaxed it for up to about eight steps at one k-point, with the channel's inner planes held, and lined up the two sides by the potentials at their atoms. The insulator's edges are medians over 6 cells of the glass alone, which PET-MAD quenched and r²SCAN relaxed. They are from PBE0 with 1/ε∞ of exact exchange, in one snapshot of PET-MAD's zero-point and 300 K vibrations. The channel's edges are HSE06's at r²SCAN's lattice, with the valence edge raised as spin–orbit coupling raises r²SCAN's. The code is our DFT code, but for the channel's lattice and spin–orbit shift and the glass's ε∞, which are VASP's.", "check_against_measurements": {"summary": "This method failed its check, against internal photoemission from one group on 12 channels and photoemission from seven groups on silicon. Between channels, a change in the insulator's conduction edge over the channel's valence edge was 0.68 eV off (root mean square), where 0.5 was allowed and predicting no change gives 0.70. A change of insulator was 0.69 eV off for electrons, against 0.64, and 0.87 for holes, against 0.92. Without silica, both were about twice as far off as predicting no change. Against internal photoemission, the conduction edges of insulators other than silica lay 0.5 eV too low on silicon, on average, and 0.5 eV too high on germanium. Barriers for holes were 0.7 eV too high on average, and Al₂O₃'s and HfO₂'s on silicon 0.9 to 2.3 eV too high. Nine of the alloy channels weren't compared, SiGe among them. The channel's gap, which the barrier for electrons subtracts, is unchecked, as are the density, the permittivity and the bonds.", "properties": {}}, "caveats": ["The potential feels no long-range field, and it sets where the ions near the interface end up, and so the interface's dipole. Melting eight pairs again in r²SCAN moved their mean barriers by up to 0.7 eV, and the standard errors leave that out.", "A stack has a gap if r²SCAN gives it over 0.3 eV at its one k-point. The others are averaged in, and the mean is unsound if they are the majority.", "By our own rule, a cell is partly crystallised if its cations' strongest Bragg peak is over half a perfect crystal's. Glassy ones have 0.15 to 0.4 of it, and some lie between.", "The hybrid's gaps of these glasses can miss those of real films by about 2 eV either way. Silica's is 9.9 eV against a measured 8.9 (Afanas'ev and Stesmans, 2000)."], "this_stack": {"electron_barrier_ev": 2.011, "hole_barrier_ev": 2.045, "r2scan_gap_at_one_k_point_ev": 2.041}, "mean_of_all_stacks": {"electron_barrier_ev": 1.69, "hole_barrier_ev": 2.365, "percent_with_a_gap": 100.0}, "partly_crystallised": false, "strongest_bragg_peak_of_the_cations": 0.216, "mean_atom_of_the_channel_faces": {"bonds_to_insulator_anions": 2.188, "bonds_to_insulator_cations": 0.062, "bonds_along_the_face": 0.0, "share_with_under_four_bonds": 0.0}, "largest_force_left_ev_angstrom": 0.065, "quench_ps": 14.4, "structure_from_learned_potential": {"lattice_angstrom": [[11.355, 0.0, 0.0], [0.0, 11.355, 0.0], [0.0, 0.0, 32.363]], "sites_fractional": [["Ga", 0.0118, 0.0046, 0.4231], ["In", 0.229, 0.1994, 0.4464], ["Ga", 0.9964, 0.4769, 0.4401], ["In", 0.2784, 0.7848, 0.4359], ["Ga", 0.5036, 0.9985, 0.4385], ["In", 0.7641, 0.2528, 0.4556], ["Ga", 0.528, 0.4935, 0.4364], ["In", 0.7917, 0.7945, 0.4465], ["P", 0.1211, 0.3575, 0.3993], ["P", 0.388, 0.1268, 0.3968], ["P", 0.1306, 0.8733, 0.3869], ["P", 0.3958, 0.625, 0.3983], ["P", 0.6335, 0.3593, 0.3967], ["P", 0.8816, 0.1392, 0.396], ["P", 0.6289, 0.8751, 0.3972], ["P", 0.8964, 0.6328, 0.401], ["Ga", 0.0007, 0.2522, 0.3507], ["In", 0.2608, 0.0098, 0.348], ["Ga", 0.0015, 0.7475, 0.3506], ["In", 0.2526, 0.4994, 0.3541], ["Ga", 0.5041, 0.2532, 0.3521], ["In", 0.7532, 0.0051, 0.3513], ["Ga", 0.5062, 0.7517, 0.3522], ["In", 0.7571, 0.5051, 0.3544], ["P", 0.1144, 0.125, 0.307], ["P", 0.3856, 0.375, 0.307], ["P", 0.1144, 0.625, 0.307], ["P", 0.3856, 0.875, 0.307], ["P", 0.6144, 0.125, 0.307], ["P", 0.8856, 0.375, 0.307], ["P", 0.6144, 0.625, 0.307], ["P", 0.8856, 0.875, 0.307], ["Ga", 0.0, 0.0, 0.2631], ["In", 0.25, 0.25, 0.2631], ["Ga", 0.0, 0.5, 0.2631], ["In", 0.25, 0.75, 0.2631], ["Ga", 0.5, 0.0, 0.2631], ["In", 0.75, 0.25, 0.2631], ["Ga", 0.5, 0.5, 0.2631], ["In", 0.75, 0.75, 0.2631], ["P", 0.1144, 0.375, 0.2193], ["P", 0.3856, 0.125, 0.2193], ["P", 0.1144, 0.875, 0.2193], ["P", 0.3856, 0.625, 0.2193], ["P", 0.6144, 0.375, 0.2193], ["P", 0.8856, 0.125, 0.2193], ["P", 0.6144, 0.875, 0.2193], ["P", 0.8856, 0.625, 0.2193], ["Ga", 0.0, 0.25, 0.1754], ["In", 0.25, 0.0, 0.1754], ["Ga", 0.0, 0.75, 0.1754], ["In", 0.25, 0.5, 0.1754], ["Ga", 0.5, 0.25, 0.1754], ["In", 0.75, 0.0, 0.1754], ["Ga", 0.5, 0.75, 0.1754], ["In", 0.75, 0.5, 0.1754], ["P", 0.1144, 0.125, 0.1316], ["P", 0.3856, 0.375, 0.1316], ["P", 0.1144, 0.625, 0.1316], ["P", 0.3856, 0.875, 0.1316], ["P", 0.6144, 0.125, 0.1316], ["P", 0.8856, 0.375, 0.1316], ["P", 0.6144, 0.625, 0.1316], ["P", 0.8856, 0.875, 0.1316], ["Ga", 0.0039, 0.999, 0.0905], ["In", 0.2496, 0.2525, 0.0852], ["Ga", 0.9927, 0.5064, 0.0882], ["In", 0.2513, 0.7538, 0.0844], ["Ga", 0.4986, 0.9989, 0.0868], ["In", 0.7426, 0.257, 0.0882], ["Ga", 0.4918, 0.5045, 0.0858], ["In", 0.7479, 0.7499, 0.0864], ["P", 0.1118, 0.3947, 0.0438], ["P", 0.3767, 0.1113, 0.0418], ["P", 0.1137, 0.8879, 0.0417], ["P", 0.3788, 0.6283, 0.0348], ["P", 0.6106, 0.384, 0.0441], ["P", 0.885, 0.123, 0.0512], ["P", 0.6194, 0.8816, 0.04], ["P", 0.871, 0.6149, 0.0406], ["Ga", 0.9767, 0.2701, 0.0117], ["In", 0.2119, 0.0363, 0.9887], ["Ga", 0.9851, 0.7554, 0.0064], ["In", 0.2045, 0.5361, 0.9898], ["Ga", 0.4984, 0.2466, 0.0065], ["In", 0.7938, 0.979, 0.0025], ["Ga", 0.52, 0.7452, 0.9958], ["In", 0.7204, 0.5056, 0.9893], ["Zr", 0.8326, 0.7836, 0.7584], ["Zr", 0.3052, 0.3796, 0.7975], ["O", 0.663, 0.411, 0.9352], ["O", 0.6789, 0.2357, 0.879], ["Ca", 0.8192, 0.8856, 0.9041], ["Zr", 0.3061, 0.4, 0.6093], ["O", 0.7491, 0.9102, 0.7199], ["O", 0.1372, 0.2194, 0.8929], ["O", 0.6855, 0.6141, 0.5568], ["Zr", 0.877, 0.2294, 0.565], ["O", 0.4751, 0.3707, 0.8198], ["O", 0.7865, 0.5477, 0.6598], ["O", 0.0183, 0.8489, 0.7717], ["O", 0.0914, 0.542, 0.737], ["O", 0.8467, 0.3328, 0.9841], ["O", 0.5267, 0.1346, 0.5558], ["Zr", 0.0452, 0.3904, 0.8775], ["Zr", 0.063, 0.9179, 0.5069], ["Zr", 0.1621, 0.4029, 0.7076], ["O", 0.1827, 0.2223, 0.695], ["O", 0.4442, 0.9928, 0.6405], ["O", 0.8904, 0.6361, 0.5183], ["O", 0.1872, 0.4374, 0.5607], ["Zr", 0.7403, 0.2494, 0.9398], ["Ca", 0.5009, 0.3807, 0.7006], ["O", 0.3537, 0.6199, 0.514], ["Ca", 0.3493, 0.6513, 0.6696], ["Zr", 0.1004, 0.7915, 0.9167], ["O", 0.5123, 0.7478, 0.8407], ["O", 0.6401, 0.3447, 0.648], ["O", 0.2381, 0.7448, 0.8915], ["O", 0.7901, 0.3135, 0.727], ["O", 0.1867, 0.4233, 0.8442], ["Zr", 0.4915, 0.8527, 0.6083], ["Zr", 0.0345, 0.5404, 0.5404], ["O", 0.629, 0.6552, 0.9658], ["O", 0.6988, 0.4745, 0.8464], ["O", 0.4091, 0.2998, 0.894], ["O", 0.1621, 0.0096, 0.6454], ["O", 0.4334, 0.4831, 0.6382], ["O", 0.6305, 0.9082, 0.8855], ["Zr", 0.8088, 0.3735, 0.67], ["Zr", 0.2646, 0.1061, 0.8634], ["Zr", 0.6769, 0.0334, 0.534], ["Zr", 0.2889, 0.292, 0.9359], ["O", 0.6426, 0.7549, 0.7724], ["O", 0.7437, 0.1107, 0.5829], ["O", 0.4201, 0.0367, 0.8591], ["O", 0.8037, 0.1446, 0.5078], ["Ca", 0.5728, 0.1671, 0.6264], ["O", 0.9386, 0.8987, 0.4586], ["O", 0.8624, 0.4154, 0.4656], ["Ca", 0.5556, 0.8792, 0.7201], ["Zr", 0.1115, 0.1482, 0.7517], ["O", 0.872, 0.2615, 0.6258], ["O", 0.2962, 0.1931, 0.8101], ["O", 0.4782, 0.8214, 0.9465], ["Zr", 0.7519, 0.5031, 0.5129], ["Zr", 0.3089, 0.1017, 0.6735], ["O", 0.0839, 0.1815, 0.9772], ["O", 0.1101, 0.5013, 0.4854], ["O", 0.7108, 0.8539, 0.5032], ["Zr", 0.6249, 0.8793, 0.8217], ["O", 0.9288, 0.3588, 0.8297], ["O", 0.9707, 0.5454, 0.8862], ["O", 0.8931, 0.8464, 0.9709], ["O", 0.1916, 0.4482, 0.9314], ["O", 0.3025, 0.2336, 0.5044], ["Ca", 0.1767, 0.698, 0.7567], ["Ca", 0.2253, 0.1219, 0.5644], ["O", 0.1089, 0.9683, 0.9318], ["O", 0.9894, 0.0937, 0.7123], ["O", 0.8649, 0.6258, 0.7929], ["O", 0.8983, 0.7415, 0.6112], ["Ca", 0.8064, 0.1104, 0.741], ["O", 0.3259, 0.7602, 0.608], ["O", 0.9904, 0.3934, 0.6855], ["Ca", 0.0388, 0.1752, 0.6476], ["O", 0.2035, 0.4831, 0.6524], ["O", 0.9849, 0.8166, 0.8709], ["O", 0.5534, 0.7502, 0.6538], ["O", 0.8331, 0.081, 0.9486], ["O", 0.9101, 0.7408, 0.7067], ["O", 0.2395, 0.0258, 0.733], ["O", 0.4897, 0.5599, 0.8942], ["Ca", 0.0081, 0.6047, 0.6709], ["O", 0.3783, 0.7818, 0.7534], ["O", 0.9334, 0.8909, 0.5449], ["Zr", 0.829, 0.5852, 0.8513], ["Ca", 0.933, 0.4334, 0.7622], ["Zr", 0.4744, 0.6512, 0.7772], ["Ca", 0.5404, 0.7374, 0.4991], ["Zr", 0.4937, 0.2568, 0.513], ["O", 0.1623, 0.7421, 0.6834], ["O", 0.6688, 0.8772, 0.584], ["O", 0.4177, 0.8773, 0.462], ["O", 0.3254, 0.3954, 0.737], ["O", 0.6544, 0.345, 0.5103], ["O", 0.6354, 0.5758, 0.4702], ["O", 0.0959, 0.6844, 0.9697], ["O", 0.9111, 0.2688, 0.9044], ["Zr", 0.5677, 0.7215, 0.9029], ["Zr", 0.8093, 0.7701, 0.5599], ["O", 0.9147, 0.0527, 0.8713], ["O", 0.9693, 0.1116, 0.7958], ["O", 0.297, 0.2267, 0.6199], ["O", 0.5964, 0.1705, 0.9675], ["O", 0.1698, 0.9849, 0.8328], ["Zr", 0.0006, 0.1183, 0.924], ["Ca", 0.7627, 0.7566, 0.6611], ["O", 0.5722, 0.1046, 0.4776], ["O", 0.3098, 0.1055, 0.9358], ["O", 0.4546, 0.1845, 0.6891], ["O", 0.1896, 0.9257, 0.5533], ["Ca", 0.1187, 0.8302, 0.6152], ["Ca", 0.5298, 0.1708, 0.8186], ["Zr", 0.2989, 0.4548, 0.5098], ["O", 0.4979, 0.5731, 0.7259], ["O", 0.3742, 0.3346, 0.9852], ["Ca", 0.6175, 0.5291, 0.6194], ["O", 0.1112, 0.0629, 0.4675], ["O", 0.1156, 0.3176, 0.7662], ["O", 0.722, 0.1584, 0.8018], ["O", 0.033, 0.1654, 0.571], ["Ca", 0.3387, 0.951, 0.7889], ["O", 0.4272, 0.4005, 0.4689], ["O", 0.8946, 0.4154, 0.5514], ["Ca", 0.4972, 0.0191, 0.9246], ["Zr", 0.8408, 0.2029, 0.8407], ["Zr", 0.992, 0.943, 0.8237], ["O", 0.8087, 0.8928, 0.8129], ["Ca", 0.2983, 0.5714, 0.873], ["O", 0.3278, 0.5711, 0.8015], ["Ca", 0.0695, 0.9061, 0.7032], ["Zr", 0.2828, 0.7649, 0.5451], ["O", 0.1734, 0.7862, 0.4895], ["O", 0.4154, 0.3845, 0.5533], ["Zr", 0.5648, 0.4049, 0.878], ["O", 0.5346, 0.9825, 0.784], ["O", 0.7405, 0.7032, 0.8849], ["O", 0.4457, 0.8396, 0.5469], ["O", 0.1237, 0.6731, 0.5656]]}, "structure_after_r2scan": {"lattice_angstrom": [[11.355, 0.0, 0.0], [0.0, 11.355, 0.0], [0.0, 0.0, 32.363]], "sites_fractional": [["Ga", 0.0094, 0.0029, 0.4232], ["In", 0.2245, 0.1971, 0.4463], ["Ga", 0.9928, 0.4749, 0.4407], ["In", 0.2741, 0.7827, 0.4364], ["Ga", 0.501, 0.997, 0.4381], ["In", 0.76, 0.2509, 0.4559], ["Ga", 0.5241, 0.4923, 0.4367], ["In", 0.7884, 0.7923, 0.447], ["P", 0.118, 0.3557, 0.3994], ["P", 0.3858, 0.1273, 0.3968], ["P", 0.128, 0.8721, 0.3868], ["P", 0.3938, 0.6248, 0.3983], ["P", 0.6306, 0.3577, 0.397], ["P", 0.8803, 0.1392, 0.3964], ["P", 0.6275, 0.8736, 0.397], ["P", 0.8947, 0.632, 0.4013], ["Ga", 0.9996, 0.2508, 0.3506], ["In", 0.2596, 0.0085, 0.3484], ["Ga", 0.9997, 0.746, 0.3506], ["In", 0.2509, 0.4975, 0.3547], ["Ga", 0.5028, 0.2525, 0.352], ["In", 0.7524, 0.004, 0.3517], ["Ga", 0.505, 0.7513, 0.3524], ["In", 0.7557, 0.5035, 0.355], ["P", 0.1144, 0.125, 0.307], ["P", 0.3856, 0.375, 0.307], ["P", 0.1144, 0.625, 0.307], ["P", 0.3856, 0.875, 0.307], ["P", 0.6144, 0.125, 0.307], ["P", 0.8856, 0.375, 0.307], ["P", 0.6144, 0.625, 0.307], ["P", 0.8856, 0.875, 0.307], ["Ga", 0.0, 0.0, 0.2631], ["In", 0.25, 0.25, 0.2631], ["Ga", 0.0, 0.5, 0.2631], ["In", 0.25, 0.75, 0.2631], ["Ga", 0.5, 0.0, 0.2631], ["In", 0.75, 0.25, 0.2631], ["Ga", 0.5, 0.5, 0.2631], ["In", 0.75, 0.75, 0.2631], ["P", 0.1144, 0.375, 0.2193], ["P", 0.3856, 0.125, 0.2193], ["P", 0.1144, 0.875, 0.2193], ["P", 0.3856, 0.625, 0.2193], ["P", 0.6144, 0.375, 0.2193], ["P", 0.8856, 0.125, 0.2193], ["P", 0.6144, 0.875, 0.2193], ["P", 0.8856, 0.625, 0.2193], ["Ga", 0.0, 0.25, 0.1754], ["In", 0.25, 0.0, 0.1754], ["Ga", 0.0, 0.75, 0.1754], ["In", 0.25, 0.5, 0.1754], ["Ga", 0.5, 0.25, 0.1754], ["In", 0.75, 0.0, 0.1754], ["Ga", 0.5, 0.75, 0.1754], ["In", 0.75, 0.5, 0.1754], ["P", 0.1144, 0.125, 0.1316], ["P", 0.3856, 0.375, 0.1316], ["P", 0.1144, 0.625, 0.1316], ["P", 0.3856, 0.875, 0.1316], ["P", 0.6144, 0.125, 0.1316], ["P", 0.8856, 0.375, 0.1316], ["P", 0.6144, 0.625, 0.1316], ["P", 0.8856, 0.875, 0.1316], ["Ga", 0.0027, 0.9999, 0.0902], ["In", 0.2491, 0.2525, 0.0851], ["Ga", 0.9919, 0.5064, 0.0882], ["In", 0.2505, 0.7536, 0.0841], ["Ga", 0.4973, 0.999, 0.0866], ["In", 0.7411, 0.258, 0.0881], ["Ga", 0.4904, 0.5047, 0.0853], ["In", 0.7469, 0.75, 0.0862], ["P", 0.1087, 0.3924, 0.0436], ["P", 0.3732, 0.1095, 0.0417], ["P", 0.1102, 0.8863, 0.0415], ["P", 0.3751, 0.6261, 0.034], ["P", 0.6071, 0.3824, 0.0433], ["P", 0.8827, 0.123, 0.0508], ["P", 0.6166, 0.8802, 0.0396], ["P", 0.8678, 0.6119, 0.0406], ["Ga", 0.9725, 0.2698, 0.0106], ["In", 0.2067, 0.0338, 0.9885], ["Ga", 0.9809, 0.7528, 0.0064], ["In", 0.1988, 0.5327, 0.9895], ["Ga", 0.4922, 0.2457, 0.0057], ["In", 0.7918, 0.9762, 0.0028], ["Ga", 0.5176, 0.7426, 0.995], ["In", 0.7176, 0.5022, 0.9882], ["Zr", 0.8289, 0.7765, 0.7593], ["Zr", 0.294, 0.377, 0.7969], ["O", 0.6574, 0.4082, 0.9337], ["O", 0.6705, 0.2308, 0.8785], ["Ca", 0.8114, 0.8769, 0.9041], ["Zr", 0.3016, 0.3962, 0.609], ["O", 0.7448, 0.9028, 0.7205], ["O", 0.1277, 0.2152, 0.8925], ["O", 0.6808, 0.61, 0.5571], ["Zr", 0.8724, 0.2245, 0.5651], ["O", 0.462, 0.3594, 0.8195], ["O", 0.7829, 0.5415, 0.6596], ["O", 0.0129, 0.8435, 0.7725], ["O", 0.0853, 0.5379, 0.7357], ["O", 0.8421, 0.3322, 0.9829], ["O", 0.5202, 0.1323, 0.5552], ["Zr", 0.0362, 0.3892, 0.879], ["Zr", 0.0574, 0.9167, 0.5073], ["Zr", 0.1555, 0.3983, 0.707], ["O", 0.1793, 0.2173, 0.6965], ["O", 0.4378, 0.9879, 0.6404], ["O", 0.8852, 0.6322, 0.518], ["O", 0.1819, 0.4348, 0.5608], ["Zr", 0.7331, 0.2464, 0.9391], ["Ca", 0.4964, 0.3761, 0.7009], ["O", 0.3457, 0.6167, 0.513], ["Ca", 0.3434, 0.646, 0.6691], ["Zr", 0.0954, 0.7892, 0.9174], ["O", 0.5037, 0.7413, 0.8399], ["O", 0.6343, 0.3413, 0.6471], ["O", 0.2316, 0.7404, 0.8914], ["O", 0.7833, 0.3063, 0.7261], ["O", 0.1728, 0.422, 0.8434], ["Zr", 0.4857, 0.8481, 0.6079], ["Zr", 0.0283, 0.5364, 0.541], ["O", 0.6256, 0.6521, 0.9647], ["O", 0.6777, 0.4699, 0.8437], ["O", 0.3918, 0.2984, 0.8935], ["O", 0.1585, 0.0071, 0.6464], ["O", 0.4283, 0.4794, 0.6381], ["O", 0.6224, 0.9019, 0.8848], ["Zr", 0.8024, 0.3672, 0.6694], ["Zr", 0.2557, 0.1071, 0.8624], ["Zr", 0.6708, 0.0312, 0.5333], ["Zr", 0.276, 0.286, 0.937], ["O", 0.6383, 0.7467, 0.7726], ["O", 0.7365, 0.108, 0.5823], ["O", 0.4125, 0.0408, 0.8581], ["O", 0.7993, 0.1423, 0.5077], ["Ca", 0.5655, 0.1641, 0.6255], ["O", 0.9356, 0.8966, 0.4582], ["O", 0.8583, 0.4141, 0.4655], ["Ca", 0.5507, 0.8737, 0.7206], ["Zr", 0.1121, 0.1465, 0.7542], ["O", 0.866, 0.2529, 0.6261], ["O", 0.2743, 0.1878, 0.8071], ["O", 0.4727, 0.8172, 0.9458], ["Zr", 0.7469, 0.5004, 0.5129], ["Zr", 0.3048, 0.0969, 0.6746], ["O", 0.0811, 0.1825, 0.976], ["O", 0.1051, 0.4963, 0.4859], ["O", 0.7052, 0.8507, 0.5026], ["Zr", 0.6212, 0.8701, 0.8217], ["O", 0.9138, 0.3628, 0.8306], ["O", 0.9561, 0.5404, 0.8879], ["O", 0.887, 0.8419, 0.971], ["O", 0.1774, 0.4423, 0.9312], ["O", 0.2964, 0.2343, 0.504], ["Ca", 0.1698, 0.6926, 0.7562], ["Ca", 0.2209, 0.1189, 0.5648], ["O", 0.1011, 0.9653, 0.9329], ["O", 0.9888, 0.0885, 0.7146], ["O", 0.8583, 0.6173, 0.7931], ["O", 0.8895, 0.7389, 0.6114], ["Ca", 0.805, 0.1034, 0.7414], ["O", 0.3207, 0.7555, 0.6081], ["O", 0.9849, 0.3852, 0.6845], ["Ca", 0.0333, 0.1715, 0.6495], ["O", 0.1984, 0.479, 0.6522], ["O", 0.98, 0.8148, 0.8718], ["O", 0.5489, 0.744, 0.6528], ["O", 0.8265, 0.0788, 0.9492], ["O", 0.9041, 0.7305, 0.7078], ["O", 0.2377, 0.0204, 0.7337], ["O", 0.4779, 0.554, 0.8943], ["Ca", 0.0022, 0.5994, 0.67], ["O", 0.3732, 0.7758, 0.7536], ["O", 0.9264, 0.8871, 0.5444], ["Zr", 0.8167, 0.5702, 0.8502], ["Ca", 0.926, 0.4287, 0.7615], ["Zr", 0.4687, 0.6457, 0.7775], ["Ca", 0.534, 0.7358, 0.4983], ["Zr", 0.4881, 0.2554, 0.5125], ["O", 0.1562, 0.7391, 0.6831], ["O", 0.661, 0.8742, 0.5826], ["O", 0.4152, 0.8753, 0.461], ["O", 0.3188, 0.3913, 0.7366], ["O", 0.6488, 0.3427, 0.5092], ["O", 0.6315, 0.5747, 0.4702], ["O", 0.0916, 0.6815, 0.9699], ["O", 0.9031, 0.2635, 0.9037], ["Zr", 0.5596, 0.7149, 0.9022], ["Zr", 0.8024, 0.7669, 0.5599], ["O", 0.9068, 0.047, 0.8719], ["O", 0.9668, 0.1109, 0.7977], ["O", 0.2921, 0.2235, 0.6208], ["O", 0.588, 0.1695, 0.9661], ["O", 0.1643, 0.9797, 0.8336], ["Zr", 0.9934, 0.1134, 0.9242], ["Ca", 0.7582, 0.7503, 0.6624], ["O", 0.5689, 0.1022, 0.4774], ["O", 0.3028, 0.1018, 0.9358], ["O", 0.4523, 0.1786, 0.6896], ["O", 0.184, 0.9227, 0.5538], ["Ca", 0.1161, 0.8273, 0.6161], ["Ca", 0.5293, 0.165, 0.8171], ["Zr", 0.2917, 0.451, 0.5092], ["O", 0.4926, 0.5672, 0.7262], ["O", 0.3667, 0.333, 0.9847], ["Ca", 0.6118, 0.5283, 0.6201], ["O", 0.1082, 0.0604, 0.4675], ["O", 0.1061, 0.3177, 0.7657], ["O", 0.7194, 0.1533, 0.8014], ["O", 0.0282, 0.1594, 0.5706], ["Ca", 0.3341, 0.9436, 0.7903], ["O", 0.4226, 0.3991, 0.4687], ["O", 0.8888, 0.4106, 0.5518], ["Ca", 0.4904, 0.0154, 0.9235], ["Zr", 0.8365, 0.1993, 0.8406], ["Zr", 0.9865, 0.9388, 0.8245], ["O", 0.804, 0.8885, 0.813], ["Ca", 0.2883, 0.566, 0.8729], ["O", 0.3206, 0.5657, 0.8014], ["Ca", 0.0693, 0.9052, 0.7046], ["Zr", 0.2755, 0.7604, 0.5452], ["O", 0.1685, 0.7852, 0.4896], ["O", 0.4096, 0.381, 0.5532], ["Zr", 0.5518, 0.3986, 0.878], ["O", 0.5304, 0.975, 0.7845], ["O", 0.731, 0.6958, 0.882], ["O", 0.4381, 0.8341, 0.5466], ["O", 0.1164, 0.67, 0.566]]}, "definitions": "The barrier for holes is the channel's valence edge less the insulator's, and that for electrons is the insulator's conduction edge less the channel's. By our own rule, the glass's valence edge passes over one filled level for every 20 anions, which in oxides usually puts it 0.2 to 0.7 eV under the highest, and with nitrogen can put it further. Its conduction edge passes over up to as many empty levels that are spread over fewer than ten atoms.", "run_times": ["r²SCAN and HSE06 on the channel's crystal in our DFT code (8 atoms): 85 s on 16 vCPUs (Intel Xeon).", "melt, quench and vibrations of the glass with PET-MAD, 6 runs (104 atoms): 931 to 984 s each on 4 vCPUs (Intel Xeon).", "r²SCAN relaxation of the glass in our DFT code, 6 runs (104 atoms): 106 to 472 s each on 16 vCPUs (AMD EPYC, Intel Xeon).", "levels of the glass in our DFT code, once with HSE06 and twice with dielectric-dependent PBE0, 6 runs (104 atoms): 231 to 384 s each on 16 vCPUs (AMD EPYC).", "melt and quench of the insulator on the channel with PET-MAD, 10 runs (230 atoms): 669 to 1,223 s each on 16 vCPUs (AMD EPYC, Intel Xeon).", "r²SCAN relaxation of the stack in our DFT code, 10 runs (230 atoms): 146 to 464 s each on 16 vCPUs (AMD EPYC, Intel Xeon)."]}